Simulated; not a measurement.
{"film": "Al3Sc", "face": "Al₃Sc(111)", "precursor": "ScCp2Cl", "co_reactants": ["Al(CH3)3", "H2"], "abbreviations": {"CpH": "cyclopentadiene, C5H6", "Cp": "cyclopentadienyl, C5H5"}, "about": "A calculated cycle of thermal atomic layer deposition (ALD), in growth on one face of the film itself, so it says nothing of nucleation on another material. Its values are calculated, and use a measurement only where they say so. The precursor and the process may never have been tried, and volatility wasn't calculated. * marks an adsorbed species, (g) a gas and (s) a solid. Formulas show which atoms are joined, and no multiple bonds.", "caveat": "In rev-vdW-DF2's tests of this slab with Cl, CO and an adatom, a finer k-mesh than the energies' moved an energy of adsorption by up to 0.03 eV (2.3%), a wider cell (where the site was the same) by 0.04 eV (2.8%), and more held layers by 0.11 eV (7.6%), where the percentages are of those energies' mean size.", "series": ["Thermal ALD on Al₃Sc(111) with Al(CH3)3 and then H2, in which the metal's precursor changes", "Thermal ALD on Al₃Sc(111) from ScCp2Cl, in which the co-reactant changes", "Thermal ALD from ScCp2Cl and Al(CH3)3 and then H2, in which the film or its face changes"], "conditions": "ScCp2Cl at 10 Pa for 2 s, then Al(CH3)3 at 100 Pa for 10 s, then H2 at 100 Pa for 10 s, each followed by 5 s in vacuum. Single ScCp2Cl units are in equilibrium with larger molecules, which are taken to land as such units with no barrier. Single Al(CH3)3 units are in equilibrium with larger molecules, which are taken to land as such units with no barrier.", "method": {"slab": "The slab was cut from the crystal at rev-vdW-DF2's lattice (a = 4.094 Å), and is 7.3 Å thick, with its lowest 50% of atoms held and Al and Sc outermost. In rev-vdW-DF2 it had the lowest surface energy of 9 endings of 5 low-index faces that aren't polar, each in its smallest cell, at chemical potentials midway between those of the film's equilibria with its two neighbouring solids.", "dft": "Plane-wave PAW DFT in our DFT code. Each adsorbed fragment and each step was calculated alone on a slab about 11 to 14 Å wide. Learned potentials proposed poses and paths, and rev-vdW-DF2 gave the structures and the adsorbates' harmonic vibrations. r²SCAN+rVV10, optB88-vdW and RPBE are single points on those. optB88-vdW is close kin to rev-vdW-DF2, so their agreement shows little. RPBE has no dispersion, and can leave a molecule unbound on those structures, which acts as a false barrier to its landing, so its kinetics means little for bulky precursors.", "network": "The steps were listed by rule: the loss of each ligand, the scissions of small fragments, chosen transfers of H and of ligands, and the ways to volatile products. A step outside that list may be faster. A metal complex or silane that any of our cycles doses is taken only in the pose in which it lands, even where a step makes it on the face. Some have a form that is lower by 0.2 to about 2 eV, so such a step can be far too slow. A larger ligand breaks down only by the one or two routes that a rough search with the learned potential PET-MAD found easiest, and takes H in one order. That choice matters: for one Ru precursor, adding other cycles' carbon fragments cut the growth 7 to 600 times, and the precursor's own deposition thousands of times. The co-reactant by itself runs on all this cycle's steps, which depend on the precursor's ligands, so its own deposit, and whether growth counts as self-limited, can differ greatly between cycles on one face.", "rates": "Harmonic transition-state theory, on the adsorbates' own modes less a saddle's lowest, with those under 50 cm⁻¹ raised to that, and ideal gases with their full entropy. There's no tunnelling, and equivalent paths count once. Diffusion and a molecule's landing in its adsorbed state are assumed to have no barrier. An atom joins or leaves a solid, with no barrier, as a bare adatom. On a flat face a lone one usually lies well above the solid, so the last ligand may leave more easily at a real step or island. A metal atom can also do so with one of the face's O, as at a kink, and in a further run with one halogen. Either can give etching, which may or may not be real. Where DFT's layers of a compound film's own elements, or of Al or Zn, gather into islands, atoms also pass straight between those and the solids, which can speed etching as well as growth, though a step's values are a lone adatom's. Other atoms first have to leave theirs.", "simulation": "Our own mean-field rate equations, with 15 sites a nm² and nothing fitted to measurements, ran from the clean face for up to 100 cycles. Residues can go on building up for thousands, so even a growth that isn't marked as still changing may later fall, or stop. By-products never return, one with a metal, Si or B but no C or H leaves no faster than its vapour pressure in that functional allows (where it isn't also a reactant, and the calculated solids and 100 Pa of O2 can make it up; RPBE's is often many powers of ten above the others', and can give false etching), and the face keeps its structure. In a cycle, residues stay on top and block the face, and a solid that their chemical potentials favour is only noted. The precursor was also run by itself, on the steps that all its cycles on this face share, and once more with its metal's carbides, nitrides, oxides and phosphides free to grow and one atomic layer of the film within reach. Any carbon of its own can also become graphite, with no barrier, in a third such run, and in no other. In those three its own O, and its N except on a nitride, are crowded as its other fragments are. No other solid has a surface of its own, so the model can miss the growth of an oxide that ends a real window. The cycles ended sooner only where they repeated exactly, or were very slow to integrate. Any others are marked as still changing if their deposit varied by over 5% plus 0.005 atoms a nm² in the last 30, unless they swing. A swing's mean can depend on the time steps. The metal and each calculated compound of the film's two elements can grow, with no barrier to nucleation or to mixing, though a bare metal atom reaches a compound only through its pure solid, and one atomic layer of the earlier film can react in each cycle, or in the whole of a reactant's run by itself. Many windows rest on that depth. Bare foreign adatoms that are under 1e-20 a site name no solid, unless the face also holds islands of them, or bare carbon chains.", "crowding": "A fragment's binding weakens as in DFT's layers of it, or of one with the same two or more atoms other than H, and steeply beyond the densest, which a small cell can make too sharp for a large ligand. Any other, and NH3, is raised by the layer's spreading pressure times its van der Waals footprint, and if it's volatile by at most its binding. Any attraction in DFT's layers is left out, unless single atoms gather into islands. A gas with a calculated vapour pressure counts as volatile above 1e-4 Pa, a sharp switch that can itself start or stop the growth. Only this cycle's own layers lend their curves, so another cycle on this face may crowd the same fragment differently. A molecule that may lie on top of the layer takes almost no room, so one that evaporates slowly can pile up past a layer. A metal complex's saddle is raised as its reactants are, and any other by the mean of its two sides. There are no hydrogen bonds between unlike species, so NH3 and H2O are hindered too much. In 5678 of our rev-vdW-DF2 calculations of a fragment or a saddle in a layer of another, made after this rule was chosen, the mean rise was 0.52 eV, and 0.80 eV by this rule, whose mean error was 0.50 eV (77% of the rises' mean size). 40% of those layers were of O, CO, Cl or F, and 75% on pure metals. A full layer can jam, since a step's products need their whole size in it, which can give a false lack of growth. Growth can be very sensitive to those sizes: making one residue 7% smaller cut one cycle's a hundredfold, and giving fragments that differ only in H their own sizes, in place of one, moved some onsets by over 200 K, in several functionals alike. The model also assumes that H crowds only H, that bare metal atoms crowd only each other, that a co-reactant's own O, N, halogen, Si, B, Al or Zn species crowd only each other (but for O beside a halide or oxide precursor), and that all the rest crowd each other. In DFT's layers those groups do crowd each other. The assumption stands in for a real layer's defects and for reactions on top of it, so the groups' amounts can add up to more than a real face holds. One further run has a single group. Where a layer was calculated in two cells, and its lone fragment binds more strongly in the wider one than in the narrower, that gain is left out, as is any smaller repulsion."}, "checks_against_measurements": ["This model missed our pass mark against published processes (70% of each outcome right, and temperatures within 50 K, better than guessing their median and 75% in order). So did an earlier version, whose cases guided its changes. It ran at its own doses, on flat faces, and is fitted to no case, but wasn't built blind to any. Growth counted, self-limited or not, at any temperature that the paper tried, unless one foreign solid stayed favoured. The figures are rev-vdW-DF2's. Its new cases are too few for a pass. Of 6 processes that grew the metal, it grew it in 3, but all of those are just old cases with one more dose. In 6 that grew an oxide or a nitride, it grew no metal, but nothing else either. For 7 precursors, its temperatures of decomposition were a mean 219 K from the published ones (42% of the absolute temperature; +162 K with its sign), or 120 K (23%; +40 K) if their carbon can become graphite, against 85 K for guessing their median. Many of the published ones are only upper bounds, and one is disputed. On the old cases, which are no test of the changes, it grew the metal in 19 of the 24 that did (RPBE in 4, and rev-vdW-DF2 in 2 if every adsorbate crowds every other), and wrongly in 3 of the 11 that didn't. It was off by 78 K (16%; +58 K) in 18 lowest reported temperatures of growth, against 47 K for guessing, and by 267 K (50%; +255 K) in 8 of decomposition, or 126 K (24%; +37 K) with graphite, against 86 K. Temperatures outside 50 to 650 °C count as those ends, and without graphite 9 of the 15 precursors didn't decompose below 650 °C. Most of the processes that grew the metal burn the ligands of Ru, Rh or Ir, and none confirms the model's growth from a chloride, or of a silicide or an aluminide.", "Against the tabulated enthalpies of 26 whole reactions of 12 precursors (halides, carbonyls and RuO₄), for each molecule of precursor, the mean absolute error was 1.57 eV (47% of the mean size) in rev-vdW-DF2, 1.59 (47%) in r²SCAN+rVV10, 1.94 (57%) in optB88-vdW and 1.76 (52%) in RPBE. Every one was too far uphill in every method, so the methods' spread doesn't show this error. VASP repeated three of them in all but RPBE, and was a further 0.05 to 0.36 eV uphill (2% to 13% of the error). In rev-vdW-DF2, 93 differences between them of over 0.3 eV (5.1 on average) were 15% off, and 95% had the right sign. So rev-vdW-DF2 missed our pass mark (0.5 eV and 15%). For 3 that burn two precursors' ligands, the mean absolute error was 5.53 eV (8.9% of the mean size) in rev-vdW-DF2, 4.46 (7.1%) in r²SCAN+rVV10, 5.67 (9.1%) in optB88-vdW and 4.88 (7.8%) in RPBE. So rev-vdW-DF2 missed our pass mark (the same).", "Against 15 barriers of small molecules on Ru, Rh, Ir and NiAl, derived from measurements (three are those of functionals that match molecular beams, one of them RPBE), the mean absolute error was 0.41 eV (46% of the mean size) in rev-vdW-DF2, 0.50 (55%) in r²SCAN+rVV10, 0.35 (39%) in optB88-vdW and 0.16 (18%) in RPBE. On average rev-vdW-DF2 put the 7 from the gas 0.56 eV (77%) too low, the 5 splittings on the surface 0.29 eV (31%) too low and the 3 recombinations 0.28 eV (22%) too high. In rev-vdW-DF2, 29 differences between them of over 0.2 eV (0.87 on average) were 58% off, and 86% had the right sign. So rev-vdW-DF2 missed our pass mark (0.2 eV and 25%, with differences under 50% off and 85% right in sign). RPBE met it. Trends between faces are barely tested. No measured case had a halogen, a precursor or a large ligand, or was on Mo or a silicide.", "Against 9 binding energies of H, O and small molecules on Ru, Rh and Ir, derived from measurements, the mean absolute error was 0.33 eV (29% of the mean size) in rev-vdW-DF2, 0.49 (43%) in r²SCAN+rVV10, 0.33 (29%) in optB88-vdW and 0.29 (25%) in RPBE. In rev-vdW-DF2, all of them were too strong. RPBE's error is mostly that of NH₃ and two alkanes, which it binds too weakly or not at all. In rev-vdW-DF2, 7 differences between them of over 0.2 eV (0.61 on average) were 25% off, and 100% had the right sign. So rev-vdW-DF2 missed our pass mark (0.2 eV and 25%, with differences under 50% off and 85% right in sign). Trends between faces are barely tested. No measured case had a halogen, a precursor or a large ligand, or was on Mo or a compound."], "this_network": {"fragments": 83, "steps": {"with a saddle": 112, "with no saddle on their lowest proposed path": 5, "with an estimated top": 5, "dropped, since a fragment of theirs falls apart by itself": 1}, "layers": 13}, "how_steps_are_given": "Each functional's list is the reaction energy and the barrier (electronic, in eV), and log10 of the rate constant per second at 200, 300 and 400 °C. All are for the bare face, and count from reactants that lie apart, so crowding changes them. A rate is the constant times each reactant's coverage, and a landing's is for one site at its dose's pressure. The bonds and the prefactor are rev-vdW-DF2's, and the prefactor goes with the electronic barrier at 300 °C. The lists of fastest steps rank only scissions, chosen transfers and desorption, and not additions or most other reverse steps, which may be faster.", "cycle": {"simulation": "rev-vdW-DF2's at 375 °C", "outcome": "self-limited growth, with solid C favoured", "its last cycle's balance for each Sc atom, to two figures, without traces but with side reactions, which an endless supply of gas can make huge": "1.1 ScCp2Cl(g) + 6.6 Al(CH3)3(g) → Al3Sc(s) + 0.36 Al(s) + 2.1 AlCp(g) + 0.5 AlH(CH3)2(g) + 0.13 ScCl3(g) + 0.73 AlCl(g) + 0.63 CpH(g) + 0.56 C2H4(g) + 0.27 C2H2(g) + 2.6 H2(g) + 15 CH3(g)", "route": "One closed route along that cycle's net flows, for one unit of Al3Sc. Others run beside it, so its net reaction needn't be the balance. By rev-vdW-DF2's free energies, about 1e-4 Pa of each by-product would stop it, and the model lets none build up.", "net": {"reaction": "ScCp2Cl(g) + 5 Al(CH3)3(g) + 1/2 H2(g) → Al3Sc(s) + AlCp(g) + AlCl(g) + CpH(g) + 15 CH3(g)", "electronic energy, and free energy at 200, 300 and 400 °C with each gas at 1 bar, in eV": {"rev-vdW-DF2": [30.39, 21.76, 20.23, 18.73], "r²SCAN+rVV10": [28.75, 20.11, 18.58, 17.08], "optB88-vdW": [30.41, 21.77, 20.24, 18.74], "RPBE": [28.2, 19.57, 18.04, 16.54]}, "agreement": "The functionals agree on the sign at 300 °C, where they differ by up to 2.20 eV, or 11% of its mean size.", "by_other_methods": {"about": "Enthalpy at 298 K, partly from measurement. The gases and the solid's free atoms are in each method, in Gaussians, with rev-vdW-DF2's vibrations. The atoms condense by their elements' measured enthalpies of sublimation (CRC Handbook, 2000), and a compound forms from its elements in rev-vdW-DF2. It has no spin–orbit coupling, whose lowering of a heavy atom would put deposition further downhill. No rate or simulation uses it. Against the tabulated enthalpies of 12 reductions of gaseous halides and oxides by H₂, the mean absolute error was 0.46 eV (20% of the mean size) in ωB97M-V, 0.55 (23%) in ωB97M(2) and 0.35 (15%) in CCSD(T). So ωB97M-V missed our pass mark (0.5 eV and 15%). On the 26 reactions by which the slabs' methods were checked, the mean absolute error was 0.72 eV (21% of the mean size) in ωB97M-V, 0.85 (25%) in ωB97M(2) and 0.32 (9.4%) in CCSD(T). On the 3 that burn ligands, the mean absolute error was 1.68 eV (2.7% of the mean size) in ωB97M-V, 1.68 (2.7%) in ωB97M(2) and 0.32 (2.1%) in CCSD(T) (on the 1 that gave a value). No scored case had Rh or Ir.", "enthalpy_at_25_°C_eV": {"CCSD(T)": 29.28, "ωB97M-V": 29.88, "ωB97M(2)": 29.97}}}, "doses": [{"dose": "ScCp2Cl", "sum": "ScCp2Cl(g) + 2 Al* → AlCp(g) + Sc(cyclo[CCHCHCHCH])* + AlCl(g) + 1/2 H2(g)", "steps": [{"step": "ScCp2Cl(g) → ScCp2Cl*", "rev-vdW-DF2": [-1.4, 0.0, 2.9, 3.7, 3.7], "r²SCAN+rVV10": [-1.41, 0.0, 2.2, 3.5, 3.7], "optB88-vdW": [-1.51, 0.0, 2.3, 3.5, 3.7], "RPBE": [-0.16, 0.0, 0.2, 0.1, 0.1]}, {"step": "ScCp2Cl* → ScCpCl* + (Cp)*", "note": "Its top is the highest of several saddles.", "rev-vdW-DF2": [-0.8, 0.22, 10.4, 10.7, 11.0], "r²SCAN+rVV10": [-0.8, 0.26, 10.0, 10.4, 10.7], "optB88-vdW": [-0.7, 0.25, 10.1, 10.5, 10.8], "RPBE": [-0.57, 0.65, 5.8, 7.0, 7.8], "bonds_at_the_saddle": "Sc–C 2.44 Å", "log10_prefactor": 12.7}, {"step": "ScCpCl* → Sc(Cp)* + Cl*", "rev-vdW-DF2": [0.72, 0.73, 4.9, 6.2, 7.1], "r²SCAN+rVV10": [0.74, 0.76, 4.5, 5.9, 6.9], "optB88-vdW": [0.76, 0.77, 4.4, 5.8, 6.8], "RPBE": [0.78, 0.82, 3.9, 5.4, 6.5], "bonds_at_the_saddle": "Sc–Cl 4.56 Å", "log10_prefactor": 12.6}, {"step": "Sc(Cp)* → Sc(cyclo[CCHCHCHCH])* + H*", "rev-vdW-DF2": [0.12, 1.15, 2.2, 4.0, 5.3], "r²SCAN+rVV10": [0.14, 1.26, 1.0, 3.0, 4.5], "optB88-vdW": [0.14, 1.18, 1.8, 3.7, 5.1], "RPBE": [0.51, 1.38, -0.2, 2.0, 3.6], "bonds_at_the_saddle": "C–H 1.72 Å", "log10_prefactor": 14.1}, {"step": "Al* + (Cp)* → Al(Cp)*", "rev-vdW-DF2": [0.62, 0.98, 2.3, 4.1, 5.4], "r²SCAN+rVV10": [0.5, 0.96, 2.6, 4.3, 5.6], "optB88-vdW": [0.63, 0.94, 2.8, 4.5, 5.8], "RPBE": [0.05, 0.79, 4.4, 5.9, 6.9], "bonds_at_the_saddle": "Al–C 2.29 Å", "log10_prefactor": 12.8}, {"step": "Al(Cp)* → AlCp(g)", "rev-vdW-DF2": [1.71, 1.71, -1.5, 1.5, 3.5], "r²SCAN+rVV10": [2.11, 2.11, -5.7, -2.0, 0.5], "optB88-vdW": [1.67, 1.67, -1.0, 1.9, 3.9], "RPBE": [1.24, 1.24, 3.5, 5.6, 7.0], "log10_prefactor": 16.5}, {"step": "Al* + Cl* → AlCl*", "rev-vdW-DF2": [0.08, 0.31, 9.5, 10.1, 10.5], "r²SCAN+rVV10": [0.01, 0.44, 8.1, 8.9, 9.5], "optB88-vdW": [0.09, 0.29, 9.7, 10.3, 10.7], "RPBE": [-0.24, 0.25, 10.1, 10.6, 10.9], "bonds_at_the_saddle": "Al–Cl 2.91 Å", "log10_prefactor": 12.8}, {"step": "AlCl* → AlCl(g)", "rev-vdW-DF2": [2.0, 2.0, -4.9, -1.3, 1.1], "r²SCAN+rVV10": [2.52, 2.52, -10.4, -5.9, -2.7], "optB88-vdW": [1.95, 1.95, -4.3, -0.8, 1.6], "RPBE": [1.8, 1.8, -2.7, 0.4, 2.7], "log10_prefactor": 16.3}, {"step": "2 H* → H2*", "times": "1/2", "note": "Its top is the highest of several saddles.", "rev-vdW-DF2": [0.59, 1.05, 2.3, 4.3, 5.6], "r²SCAN+rVV10": [0.71, 1.14, 1.3, 3.5, 4.9], "optB88-vdW": [0.6, 1.1, 1.8, 3.8, 5.2], "RPBE": [0.52, 1.03, 2.5, 4.4, 5.8], "bonds_at_the_saddle": "H–H 1.01 Å", "log10_prefactor": 13.5}, {"step": "H2* → H2(g)", "times": "1/2", "rev-vdW-DF2": [0.28, 0.28, 11.8, 12.1, 12.3], "r²SCAN+rVV10": [0.3, 0.3, 11.5, 11.9, 12.2], "optB88-vdW": [0.27, 0.27, 11.9, 12.2, 12.4], "RPBE": [0.09, 0.09, 13.0, 13.1, 13.1], "log10_prefactor": 14.6}]}, {"dose": "Al(CH3)3", "sum": "15/2 Al(CH3)3(g) → 15/2 Al(CH3)* + 15 CH3(g)", "steps": [{"step": "Al(CH3)3(g) → Al(CH3)3*", "times": "15/2", "rev-vdW-DF2": [-1.07, 0.0, 5.0, 4.9, 4.9], "r²SCAN+rVV10": [-1.15, 0.0, 5.0, 4.9, 4.9], "optB88-vdW": [-1.11, 0.0, 5.0, 4.9, 4.9], "RPBE": [-0.2, 0.0, 1.9, 1.7, 1.6]}, {"step": "Al(CH3)3* → Al(CH3)2* + CH3*", "times": "15/2", "rev-vdW-DF2": [-0.35, 0.21, 9.8, 10.2, 10.4], "r²SCAN+rVV10": [-0.42, 0.16, 10.3, 10.6, 10.8], "optB88-vdW": [-0.3, 0.25, 9.4, 9.8, 10.1], "RPBE": [-0.28, 0.3, 8.8, 9.4, 9.8], "bonds_at_the_saddle": "Al–C 2.40 Å", "log10_prefactor": 12.0}, {"step": "Al(CH3)2* → Al(CH3)* + CH3*", "times": "15/2", "rev-vdW-DF2": [0.06, 0.84, 3.7, 5.2, 6.3], "r²SCAN+rVV10": [-0.02, 0.79, 4.1, 5.6, 6.6], "optB88-vdW": [0.08, 0.87, 3.3, 4.9, 6.0], "RPBE": [0.09, 0.89, 3.2, 4.8, 5.9], "bonds_at_the_saddle": "Al–C 2.23 Å", "log10_prefactor": 12.6}, {"step": "CH3* → CH3(g)", "times": "15", "rev-vdW-DF2": [2.17, 2.17, -5.7, -1.9, 0.8], "r²SCAN+rVV10": [2.07, 2.07, -4.6, -1.0, 1.6], "optB88-vdW": [2.15, 2.15, -5.4, -1.6, 1.0], "RPBE": [1.66, 1.66, -0.2, 2.7, 4.6], "log10_prefactor": 17.2}]}, {"dose": "H2", "sum": "Sc(cyclo[CCHCHCHCH])* + 15/2 Al(CH3)* + H2(g) → Al3Sc(s) + 5/2 Al(CH3)3(g) + 2 Al* + CpH(g)", "steps": [{"step": "Sc(cyclo[CCHCHCHCH])* → Sc* + cyclo[CCHCHCHCH]*", "note": "Its top is the highest of several saddles.", "rev-vdW-DF2": [1.2, 1.77, -6.0, -2.7, -0.4], "r²SCAN+rVV10": [1.34, 2.02, -8.7, -4.9, -2.3], "optB88-vdW": [1.21, 1.75, -5.8, -2.5, -0.2], "RPBE": [1.36, 1.96, -8.1, -4.4, -1.8], "bonds_at_the_saddle": "Sc–C 3.63 Å", "log10_prefactor": 12.8}, {"step": "H2(g) → H2*", "rev-vdW-DF2": [-0.28, 0.0, 5.8, 5.7, 5.7], "r²SCAN+rVV10": [-0.3, 0.0, 5.8, 5.7, 5.7], "optB88-vdW": [-0.27, 0.0, 5.8, 5.7, 5.7], "RPBE": [-0.09, 0.0, 4.9, 5.0, 5.1]}, {"step": "Al(CH3)* → Al* + CH3*", "times": "5", "rev-vdW-DF2": [0.27, 1.21, 1.0, 3.1, 4.7], "r²SCAN+rVV10": [0.29, 1.36, -0.7, 1.8, 3.5], "optB88-vdW": [0.29, 1.19, 1.2, 3.3, 4.8], "RPBE": [0.53, 1.39, -0.9, 1.6, 3.3], "bonds_at_the_saddle": "Al–C 3.01 Å", "log10_prefactor": 13.8}, {"step": "Al(CH3)* + CH3* → Al(CH3)2*", "times": "5/2", "rev-vdW-DF2": [-0.06, 0.78, 4.2, 5.6, 6.6], "r²SCAN+rVV10": [0.02, 0.82, 3.8, 5.3, 6.3], "optB88-vdW": [-0.08, 0.79, 4.1, 5.5, 6.5], "RPBE": [-0.09, 0.8, 4.0, 5.4, 6.5], "bonds_at_the_saddle": "Al–C 2.23 Å", "log10_prefactor": 12.5}, {"step": "Al(CH3)2* + CH3* → Al(CH3)3*", "times": "5/2", "rev-vdW-DF2": [0.35, 0.57, 6.4, 7.5, 8.2], "r²SCAN+rVV10": [0.42, 0.58, 6.3, 7.3, 8.1], "optB88-vdW": [0.3, 0.56, 6.6, 7.6, 8.3], "RPBE": [0.28, 0.58, 6.3, 7.4, 8.1], "bonds_at_the_saddle": "Al–C 2.40 Å", "log10_prefactor": 12.5}, {"step": "Al(CH3)3* → Al(CH3)3(g)", "times": "5/2", "rev-vdW-DF2": [1.07, 1.07, 6.8, 8.6, 9.9], "r²SCAN+rVV10": [1.15, 1.15, 5.9, 7.9, 9.3], "optB88-vdW": [1.11, 1.11, 6.4, 8.3, 9.6], "RPBE": [0.2, 0.2, 13.0, 13.1, 13.1], "log10_prefactor": 18.1}, {"step": "H2* → 2 H*", "note": "Its top is the highest of several saddles.", "rev-vdW-DF2": [-0.59, 0.46, 8.2, 8.9, 9.3], "r²SCAN+rVV10": [-0.71, 0.43, 8.6, 9.2, 9.6], "optB88-vdW": [-0.6, 0.5, 7.8, 8.5, 9.1], "RPBE": [-0.52, 0.52, 7.7, 8.4, 8.9], "bonds_at_the_saddle": "H–H 1.01 Å", "log10_prefactor": 12.9}, {"step": "Sc* → Sc(s)", "reaction_energy_eV": {"rev-vdW-DF2": -0.43, "r²SCAN+rVV10": -0.4, "optB88-vdW": -0.45, "RPBE": -0.41}}, {"step": "1/3 Sc(s) + Al* → 1/3 Al3Sc(s)", "times": "3", "reaction_energy_eV": {"rev-vdW-DF2": -0.69, "r²SCAN+rVV10": -0.7, "optB88-vdW": -0.63, "RPBE": -0.69}}, {"step": "ScCp2* → Sc(Cp)* + (Cp)*", "rev-vdW-DF2": [-0.07, 0.57, 6.9, 8.0, 8.7], "r²SCAN+rVV10": [-0.07, 0.66, 5.9, 7.2, 8.1], "optB88-vdW": [-0.05, 0.58, 6.8, 7.9, 8.7], "RPBE": [-0.24, 0.45, 8.2, 9.0, 9.6], "bonds_at_the_saddle": "Sc–C 4.16 Å", "log10_prefactor": 13.0}, {"step": "Sc(Cp)* + cyclo[CCHCHCHCH]* → Sc(cyclo[CCHCHCHCH])(Cp)*", "note": "Its top is the highest of several saddles.", "rev-vdW-DF2": [-0.46, 0.56, 6.6, 7.6, 8.4], "r²SCAN+rVV10": [-0.5, 0.63, 5.8, 7.0, 7.8], "optB88-vdW": [-0.48, 0.56, 6.6, 7.6, 8.4], "RPBE": [-0.36, 0.62, 5.9, 7.1, 7.9], "bonds_at_the_saddle": "Sc–C 3.39 Å", "log10_prefactor": 12.5}, {"step": "Sc(cyclo[CCHCHCHCH])(Cp)* + H* → ScCp2*", "rev-vdW-DF2": [0.42, 1.24, 0.2, 2.5, 4.1], "r²SCAN+rVV10": [0.52, 1.33, -0.6, 1.8, 3.5], "optB88-vdW": [0.43, 1.29, -0.3, 2.1, 3.7], "RPBE": [0.29, 1.22, 0.5, 2.7, 4.3], "bonds_at_the_saddle": "C–H 1.35 Å", "log10_prefactor": 13.5}, {"step": "(Cp)* + H* → CpH*", "rev-vdW-DF2": [0.85, 1.19, 0.2, 2.4, 3.9], "r²SCAN+rVV10": [0.86, 1.19, 0.2, 2.4, 3.9], "optB88-vdW": [0.89, 1.27, -0.6, 1.7, 3.3], "RPBE": [0.85, 1.27, -0.6, 1.7, 3.3], "bonds_at_the_saddle": "C–H 1.44 Å", "log10_prefactor": 12.8}, {"step": "CpH* → CpH(g)", "rev-vdW-DF2": [1.23, 1.23, 5.1, 7.3, 8.8], "r²SCAN+rVV10": [1.31, 1.31, 4.3, 6.6, 8.2], "optB88-vdW": [1.2, 1.2, 5.5, 7.6, 9.0], "RPBE": [0.12, 0.12, 13.0, 13.1, 13.1], "log10_prefactor": 18.2}]}]}, "competing_reactions": {"fastest_steps_of_each_reactant_and_ligand": {"ScCp2Cl*": [{"step": "ScCp2Cl* → ScCpCl* + (Cp)*", "values": "as above"}, {"step": "ScCp2Cl* → ScCp2* + Cl*", "rev-vdW-DF2": [-0.01, 0.23, 10.2, 10.5, 10.8], "r²SCAN+rVV10": [0.01, 0.25, 9.9, 10.4, 10.7], "optB88-vdW": [0.11, 0.29, 9.5, 10.0, 10.4], "RPBE": [0.45, 0.49, 7.5, 8.3, 8.9], "bonds_at_the_saddle": "Sc–Cl 3.58 Å", "log10_prefactor": 12.6}, {"step": "ScCp2Cl* + Al* → ScCp2* + AlCl*", "rev-vdW-DF2": [0.07, 0.42, 8.6, 9.3, 9.9], "r²SCAN+rVV10": [0.02, 0.53, 7.5, 8.4, 9.1], "optB88-vdW": [0.2, 0.47, 8.1, 8.9, 9.5], "RPBE": [0.21, 0.71, 5.6, 6.8, 7.7], "bonds_at_the_saddle": "Sc–Cl 4.34 Å, Cl–Al 2.79 Å", "log10_prefactor": 13.0}, {"step": "ScCp2Cl* → ScCp2Cl(g)", "rev-vdW-DF2": [1.4, 1.4, 3.4, 5.9, 7.5], "r²SCAN+rVV10": [1.41, 1.41, 3.3, 5.8, 7.4], "optB88-vdW": [1.51, 1.51, 2.2, 4.9, 6.7], "RPBE": [0.16, 0.16, 13.0, 13.1, 13.1], "log10_prefactor": 18.2}], "Al(CH3)3*": [{"step": "Al(CH3)3* → Al(CH3)2* + CH3*", "values": "as above"}, {"step": "Al(CH3)3* → Al(CH3)3(g)", "values": "as above"}, {"step": "ScCp2Cl* + Al(CH3)3* → ScCp2* + Al(CH3)3Cl*", "note": "Its top isn't a converged saddle, but is held where a learned potential's was.", "rev-vdW-DF2": [0.4, 0.62, 6.2, 7.4, 8.2], "r²SCAN+rVV10": [0.46, 0.69, 5.6, 6.8, 7.7], "optB88-vdW": [0.46, 0.56, 6.9, 8.0, 8.7], "RPBE": [0.72, 0.72, 5.2, 6.6, 7.5], "log10_prefactor": 12.8}], "H2*": [{"step": "H2* → H2(g)", "values": "as above"}, {"step": "H2* → 2 H*", "values": "as above"}, {"step": "H2* + Cl* → HCl* + H*", "rev-vdW-DF2": [1.23, 1.35, -1.0, 1.3, 2.9], "r²SCAN+rVV10": [1.2, 1.35, -1.0, 1.3, 2.9], "optB88-vdW": [1.27, 1.4, -1.5, 0.9, 2.5], "RPBE": [1.09, 1.26, 0.0, 2.1, 3.6], "bonds_at_the_saddle": "H–H 1.11 Å, H–Cl 1.50 Å", "log10_prefactor": 13.2}], "(Cp)*": [{"step": "(Cp)* → cyclo[CCHCHCHCH]* + H*", "rev-vdW-DF2": [0.12, 1.62, -2.6, 0.1, 2.0], "r²SCAN+rVV10": [0.05, 1.63, -2.7, 0.0, 1.9], "optB88-vdW": [0.1, 1.68, -3.2, -0.4, 1.6], "RPBE": [0.31, 1.75, -4.0, -1.0, 1.0], "bonds_at_the_saddle": "C–H 1.67 Å", "log10_prefactor": 14.3}], "CH3*": [{"step": "CH3* → CH2* + H*", "rev-vdW-DF2": [-0.32, 0.99, 3.8, 5.4, 6.5], "r²SCAN+rVV10": [-0.38, 1.02, 3.5, 5.1, 6.3], "optB88-vdW": [-0.34, 1.04, 3.2, 4.9, 6.1], "RPBE": [-0.17, 1.11, 2.5, 4.3, 5.6], "bonds_at_the_saddle": "C–H 1.59 Å", "log10_prefactor": 14.1}, {"step": "CH3* → CH3(g)", "values": "as above"}]}, "the_precursor_alone": {"about": "One dose and purge of the precursor on the clean face at 400 °C, in rev-vdW-DF2's simulation.", "gases_given_off_less_taken_up_per_nm2": {"H2(g)": 6.0, "ScCp2Cl(g)": -1.6, "ScCl3(g)": 0.52, "C2H2(g)": 0.12, "CpH(g)": 0.014}, "left_on_each_nm2": {"C2*": 5.2, "Sc(cyclo[CCHCHCHCH])*": 0.5, "cyclo[CCCHCHCH]*": 0.33, "C*": 0.23, "Al*": 0.13}, "one_of_its_routes": "ScCp2Cl(g) → 2/3 Sc(cyclo[CCHCHCHCH])* + 1/3 ScCl3(g) + 4/3 cyclo[CCCHCHCH]* + 5/3 H2(g)", "steps": [{"step": "ScCp2Cl(g) → ScCp2Cl*", "values": "as above"}, {"step": "ScCp2Cl* → Sc(cyclo[CCHCHCHCH])CpCl* + H*", "times": "4/3", "rev-vdW-DF2": [-0.92, 0.59, 7.9, 8.7, 9.3], "r²SCAN+rVV10": [-0.94, 0.58, 8.0, 8.8, 9.3], "optB88-vdW": [-0.83, 0.68, 7.0, 7.9, 8.6], "RPBE": [-0.19, 1.12, 2.3, 4.0, 5.3], "bonds_at_the_saddle": "C–H 1.34 Å", "log10_prefactor": 13.9}, {"step": "Sc(cyclo[CCHCHCHCH])CpCl* → ScCpCl* + cyclo[CCHCHCHCH]*", "times": "4/3", "rev-vdW-DF2": [0.24, 0.66, 5.6, 6.9, 7.7], "r²SCAN+rVV10": [0.19, 0.67, 5.5, 6.8, 7.7], "optB88-vdW": [0.24, 0.65, 5.8, 7.0, 7.9], "RPBE": [-0.07, 0.49, 7.4, 8.3, 9.0], "bonds_at_the_saddle": "Sc–C 3.43 Å", "log10_prefactor": 12.7}, {"step": "ScCpCl* → Sc(Cp)* + Cl*", "times": "2/3", "values": "as above"}, {"step": "ScCpCl* → ScCl* + (Cp)*", "times": "1/3", "note": "Its top is the highest of several saddles.", "rev-vdW-DF2": [0.93, 1.63, -4.6, -1.6, 0.5], "r²SCAN+rVV10": [1.09, 1.92, -7.7, -4.1, -1.6], "optB88-vdW": [0.99, 1.67, -5.0, -1.9, 0.3], "RPBE": [1.27, 1.96, -8.1, -4.4, -1.9], "bonds_at_the_saddle": "Sc–C 4.20 Å", "log10_prefactor": 12.8}, {"step": "ScCpCl* + (Cp)* → ScCp2Cl*", "times": "1/3", "note": "Its top is the highest of several saddles.", "rev-vdW-DF2": [0.8, 1.02, 1.4, 3.2, 4.6], "r²SCAN+rVV10": [0.8, 1.06, 1.0, 2.9, 4.3], "optB88-vdW": [0.7, 0.95, 2.2, 3.9, 5.1], "RPBE": [0.57, 1.22, -0.7, 1.5, 3.1], "bonds_at_the_saddle": "Sc–C 2.44 Å", "log10_prefactor": 12.3}, {"step": "Sc(Cp)* → Sc(cyclo[CCHCHCHCH])* + H*", "times": "2/3", "values": "as above"}, {"step": "cyclo[CCHCHCHCH]* → cyclo[CCCHCHCH]* + H*", "times": "4/3", "rev-vdW-DF2": [-0.12, 1.28, 0.8, 3.0, 4.5], "r²SCAN+rVV10": [-0.16, 1.32, 0.5, 2.7, 4.2], "optB88-vdW": [-0.16, 1.3, 0.7, 2.8, 4.3], "RPBE": [0.02, 1.38, -0.2, 2.1, 3.8], "bonds_at_the_saddle": "C–H 1.64 Å", "log10_prefactor": 14.3}, {"step": "ScCl* + Cl* → ScCl2*", "times": "1/3", "rev-vdW-DF2": [-0.86, 0.0, 12.4, 12.4, 12.4], "r²SCAN+rVV10": [-0.91, 0.02, 12.2, 12.2, 12.2], "optB88-vdW": [-0.89, 0.0, 12.5, 12.5, 12.4], "RPBE": [-0.91, 0.0, 12.5, 12.5, 12.5], "bonds_at_the_saddle": "Sc–Cl 3.76 Å", "log10_prefactor": 12.4}, {"step": "ScCl2* + Cl* → ScCl3*", "times": "1/3", "rev-vdW-DF2": [-0.65, 0.05, 11.9, 12.0, 12.1], "r²SCAN+rVV10": [-0.67, 0.07, 11.7, 11.9, 12.0], "optB88-vdW": [-0.69, 0.03, 12.1, 12.2, 12.2], "RPBE": [-0.68, 0.02, 12.2, 12.2, 12.3], "bonds_at_the_saddle": "Sc–Cl 3.60 Å", "log10_prefactor": 12.4}, {"step": "ScCl3* → ScCl3(g)", "times": "1/3", "rev-vdW-DF2": [2.97, 2.97, -13.3, -8.0, -4.3], "r²SCAN+rVV10": [3.12, 3.12, -14.9, -9.3, -5.4], "optB88-vdW": [3.06, 3.06, -14.2, -8.7, -4.9], "RPBE": [1.82, 1.82, -1.0, 2.2, 4.4], "log10_prefactor": 18.2}, {"step": "2 H* → H2*", "times": "5/3", "values": "as above"}, {"step": "H2* → H2(g)", "times": "5/3", "values": "as above"}]}, "by_thermodynamics": {"about": "Each reactant's most favourable overall reaction by itself or with the film, whatever its rate, among the calculated solids and this network's gases, by rev-vdW-DF2's free energy at 300 °C.", "ScCp2Cl": {"reaction": "22/5 Al3Sc(s) + ScCp2Cl(g) → 33/10 Al4C3(s) + 0.03333 Sc2C3(s) + 1/3 ScCl3(s) + 5 ScH2(s)", "electronic energy, and free energy at 200, 300 and 400 °C with each gas at 1 bar, in eV": {"rev-vdW-DF2": [-6.6, -5.93, -5.55, -5.18], "r²SCAN+rVV10": [-7.92, -7.25, -6.87, -6.5], "optB88-vdW": [-8.66, -7.99, -7.61, -7.24], "RPBE": [-1.02, -0.35, 0.03, 0.4]}, "agreement": "The functionals disagree on the sign at 300 °C, where they differ by up to 7.64 eV, or 152% of its mean size."}, "Al(CH3)3": {"reaction": "Al3Sc(s) + Al(CH3)3(g) → Al4C3(s) + ScH2(s) + 7/2 H2(g)", "electronic energy, and free energy at 200, 300 and 400 °C with each gas at 1 bar, in eV": {"rev-vdW-DF2": [-0.55, -2.01, -2.15, -2.3], "r²SCAN+rVV10": [-0.65, -2.11, -2.25, -2.4], "optB88-vdW": [-0.97, -2.43, -2.57, -2.72], "RPBE": [1.2, -0.26, -0.4, -0.55]}, "agreement": "The functionals agree on the sign at 300 °C, where they differ by up to 2.17 eV, or 118% of its mean size."}, "H2": "none"}, "decomposition_in_the_gas": {"method": "Single points in Gaussian bases in our DFT code, on PBE0-D3(BJ) structures, for the single steps that a search with the learned potential OrbMol-v2 found likeliest. Saddles have transition-state theory's rates, and bonds that break without one a ceiling, from rejoining at every collision. The rates are for 10 Pa of the vapour in 100 Pa of N2, and are forward ones alone, so less is lost where the products rejoin. Surfaces, chains and routes of several steps aren't counted, and can be far faster. Against 5 measured rates of silanes' and aluminium alkyls' eliminations at high pressure, the rates were off by a mean factor of 18.1 in ωB97M-V, 19.8 in PBE0-D3(BJ) and 86.0 in r²SCAN-D4. As free-energy barriers, in ωB97M-V, 8 differences between them of over 0.2 eV (0.68 on average) were 29% off, and 100% had the right sign. So ωB97M-V missed our pass mark (tenfold, with differences under 50% off and 85% right in sign). No transition metal's rate was checked, nor the slowing at low pressure. These rates aren't in the simulation.", "ScCp2Cl": {"fastest_at_400_°C": "ScCp2Cl → ScCpCl + Cp", "log10 of a ceiling on the calculated channels' forward rate per second at 200, 300 and 400 °C": {"ωB97M-V": [-24.9, -15.9, -10.5], "PBE0-D3(BJ)": [-24.1, -15.6, -10.2], "r²SCAN-D4": [-23.8, -15.5, -10.1], "ωB97M(2)": [-27.9, -18.3, -12.4], "CCSD(T)": [-27.6, -18.1, -12.3]}, "notes_on_the_results": {"doubts": ["The splitting of Sc2Cp4Cl2 isn't counted as decomposition. In ωB97M-V, under 0.1% of the formula units in 10 Pa are single ScCp2Cl at 100 °C, and 99.9% at 400 °C. The total lacks their reactions with each other, and the oligomers' own channels."]}}, "Al(CH3)3": {"fastest_at_400_°C": "Al(CH3)3 → Al(CH3)2 + CH3", "log10 of a ceiling on the calculated channels' forward rate per second at 200, 300 and 400 °C": {"ωB97M-V": [-21.6, -14.8, -9.9], "PBE0-D3(BJ)": [-18.9, -12.6, -8.1], "r²SCAN-D4": [-17.6, -11.4, -7.1], "ωB97M(2)": [-21.1, -14.3, -9.6], "CCSD(T)": [-20.3, -13.7, -9.0]}}, "H2": {"fastest_at_400_°C": "H2 → 2 H", "log10 of a ceiling on the calculated channels' forward rate per second at 200, 300 and 400 °C": {"ωB97M-V": [-39.8, -31.6, -25.8], "PBE0-D3(BJ)": [-38.0, -30.1, -24.5], "r²SCAN-D4": [-39.4, -31.3, -25.6], "ωB97M(2)": [-39.8, -31.6, -25.8], "CCSD(T)": [-40.2, -31.9, -26.1]}}}}, "simulated_growth": {"about": "Simulated every 25 °C. Growth is the metal's atoms a nm² in the last cycle, and counts from 0.15. It's unlimited, as in chemical vapour deposition, if it's over 30 or if a dose of the precursor by itself still deposits over a quarter as much after 200 to 1,900 s of it, on the shared steps, which lack any traps or routes that this cycle's add. That deposit may then still be changing, by tenfold or more. What one reactant deposits otherwise is named at about that share, and etching is a net loss of the metal. Such rates assume an endless supply of gas. Self-limited growth needn't be saturated, since the cycle may clear the residues that stop a reactant by itself. A window is where growth is self-limited, the metal's share of the deposit is within 9 at.% of the film's, the precursor doesn't go on depositing with its residues, and no foreign solid is named. One is named only if it's favoured at the end of every dose (in unlimited growth, of the precursor's), among the elements and the incomplete set of compounds, nearly all binary, that were calculated. The face also has to hold over one atom a nm² of each of its foreign elements, even if only in whole ligands, so a solid may be favoured within a window too. Of several, the one that gains most for each of its atoms is named, though another may be more stable. Wherever growth passed those tests as self-limited, up to five cycles were also run with the precursor's dose 100 times as long, and likewise with that of any co-reactant with Al or Zn. The precursor's part of a deposit is its metal, and that co-reactant's is all the rest. Unless that part was then under 4.5 atoms a nm², or under 7.5 times the usual growth, whole runs followed with the dose 10 and 100 times as long, and one that swings gives its mean. A rise from one length to the next is steep if each usual dose's length adds over 0.15 atoms a nm², and over a quarter of the usual growth. Growth doesn't count as self-limited where that part passes 45 atoms a nm² (80 for the precursor on a metal, with a co-reactant of Si or B, or with one of Al or Zn where the precursor alone deposits under 0.15) with or after a steep rise, even if it then levels off. Where the hundredfold dose gave under 45, but over 13.5 and over 22.5 times the usual growth, a dose 1,000 times as long was run too, which counts only if its own rise is steep. All those runs start from the clean face, which a longer dose can poison sooner, so a rise can be missed. The amounts are given up to 400 °C, and not for the further runs. All four functionals put every checked deposition from a halide, a carbonyl or RuO4 too far uphill, by about half of its enthalpy's mean size, so a lack of growth, or etching, may be false even where they agree.", "doubt": "The precursor's carbon has no sink in the model's main runs, so any that stays shuts the face, and limits the growth by assumption. A lack of deposition by the precursor alone, or a window's upper end, is therefore no sign that it's stable. In the other limit, if its carbon can also become graphite with no barrier, which may be too easy, the precursor alone first goes on depositing at 350 °C in rev-vdW-DF2. Only bare C atoms and chains become graphite, so any other fragments can jam the face, and delay that by over 100 K. Near or below the simulated amounts of C*, DFT's layers rebuild the face or react, so their saturation is unsure, and a real face may go on reacting.", "rev-vdW-DF2": {"outcomes": {"50 °C": "no growth of Al3Sc, with solid ScH2 favoured", "75 to 325 °C": "no growth of Al3Sc, with solid C favoured", "350 to 375 °C": "self-limited growth, with solid C favoured", "400 °C": "growth, with solid C favoured; the co-reactant by itself, from the clean face, goes on depositing its own metal", "425 to 475 °C": "growth, off the film's composition, with solid C favoured; the co-reactant by itself, from the clean face, goes on depositing its own metal", "500 to 550 °C": "growth, with solid C favoured; the co-reactant by itself, from the clean face, goes on depositing its own metal", "575 to 650 °C": "the cycles deposit an excess of the co-reactant's metal, off the film's composition, with solid C favoured; the co-reactant by itself, from the clean face, goes on depositing its own metal"}, "°C": [100, 150, 200, 250, 300, 350, 400], "Sc in a cycle": [0, 0, 0, 0, 0.048, 0.23, 0.59], "Al in a cycle": [0, 0, 0, 0.24, 0.23, 0.69, 2.6], "Sc from the precursor alone, with no sink for its carbon": [0, 0, 0, 0, 0.0086, 0, 0], "Sc from the precursor alone, if its residues can form solids, and its carbon graphite, with no barrier": [0, 0, 0, 0, 0.021, 0.42, 2.7], "atoms from Al(CH3)3 alone, in one dose after a long exposure of the clean face": [0, 0, 0, 0, 0, 0.055, 0.23], "atoms a nm² in a cycle with longer doses of Al(CH3)3": {"350 °C": {"times as long": [1, 10, 100], "Sc": [0.23, 0.25, 0.26], "Al": [0.69, 2.5, 12]}, "375 °C": {"times as long": [1, 10, 100, 1000], "Sc": [0.43, 0.44, 0.44, 0.45], "Al": [1.4, 7.6, 43, 150]}}, "still_changing_in_the_last_cycle": "225 °C", "C left in broken ligands by its first dose": [7.6, 8.3, 8.2, 8.1, 9.6, 15, 15], "at_325_°C_where_the_cycles_give_no_growth": {"left_on_each_nm2": {"Al*": 14, "cyclo[CCCHCHCH]*": 1.7, "C2*": 0.91, "Sc(cyclo[CCHCHCHCH])*": 0.68}, "most_limiting_step": "Sc(cyclo[CCHCHCHCH])* → Sc* + cyclo[CCHCHCHCH]*, in the dose and purge of Al(CH3)3. Its barrier on the bare face is 1.77 eV. Made ten times faster both ways, it raises the growth a few cycles later from 0.13 to 0.25, the most of 40 tried that pile up no residue. Over the last 20 of 200 more cycles the mean growth is 0.24 with that haste, and 0.13 without. It makes a bare adatom, which real growth may not need."}}, "r²SCAN+rVV10": {"outcomes": {"50 °C": "no growth of Al3Sc, with solid ScH2 favoured", "75 °C": "no growth of Al3Sc, with solid Al4C3 favoured", "100 to 125 °C": "no growth of Al3Sc, with solid C favoured", "150 °C": "no growth of Al3Sc, with solid Al4C3 favoured", "175 to 250 °C": "no growth of Al3Sc, with solid C favoured", "275 °C": "no growth of Al3Sc, with solid C favoured; the co-reactant by itself, from the clean face, goes on depositing its own metal", "300 to 400 °C": "the cycles deposit an excess of the co-reactant's metal, with solid C favoured; the co-reactant by itself, from the clean face, goes on depositing its own metal", "425 to 650 °C": "the cycles deposit an excess of the co-reactant's metal, off the film's composition, with solid C favoured; the co-reactant by itself, from the clean face, goes on depositing its own metal"}, "°C": [100, 150, 200, 250, 300, 350, 400], "Sc in a cycle": [0, 0, 0, 0, 0, 0.011, 0.14], "Al in a cycle": [0, 0, 0.085, 0.51, 2.0, 12, 74], "Sc from the precursor alone, with no sink for its carbon": [0, 0, 0, 0, 0, 0, 0.013], "Sc from the precursor alone, if its residues can form solids, and its carbon graphite, with no barrier": [0, 0, 0, 0, 0, 0, 0.1], "atoms from Al(CH3)3 alone, in one dose after a long exposure of the clean face": [0, 0, 0, 0.041, 0.24, 0.45, 0.61], "still_changing_in_the_last_cycle": "175 to 200 °C", "C left in broken ligands by its first dose": [7.0, 8.3, 8.2, 8.0, 7.6, 7.4, 11], "at_275_°C_where_the_cycles_give_no_growth": {"left_on_each_nm2": {"Al*": 14, "C2*": 1.3, "C*": 1.3, "Sc(cyclo[CCHCHCHCH])(Cp)*": 1.2}, "most_limiting_step": "Sc(cyclo[CCHCHCHCH])* → Sc* + cyclo[CCHCHCHCH]*, in the dose and purge of Al(CH3)3. Its barrier on the bare face is 2.02 eV. Made ten times faster both ways, it raises the growth a few cycles later from 3.2e-06 to 3.2e-05, the most of 38 tried that pile up no residue. Over the last 20 of 200 more cycles the mean growth is 3.2e-05 with that haste, and 3.2e-06 without. It makes a bare adatom, which real growth may not need."}}, "optB88-vdW": {"outcomes": {"50 °C": "no growth of Al3Sc, with solid ScH2 favoured", "75 °C": "no growth of Al3Sc, with solid Sc4C3 favoured", "100 °C": "no growth of Al3Sc, with solid Sc2C3 favoured", "125 to 325 °C": "no growth of Al3Sc, with solid C favoured", "350 °C": "no growth of Al3Sc, with solid C favoured; the co-reactant by itself, from the clean face, goes on depositing its own metal", "375 to 400 °C": "the cycles deposit an excess of the co-reactant's metal, with solid C favoured; the co-reactant by itself, from the clean face, goes on depositing its own metal", "425 to 475 °C": "growth, off the film's composition, with solid C favoured; the co-reactant by itself, from the clean face, goes on depositing its own metal", "500 to 525 °C": "the cycles deposit an excess of the co-reactant's metal, off the film's composition, with solid C favoured; the co-reactant by itself, from the clean face, goes on depositing its own metal", "550 °C": "growth, off the film's composition, with solid C favoured; the co-reactant by itself, from the clean face, goes on depositing its own metal", "575 to 600 °C": "the cycles deposit an excess of the co-reactant's metal, off the film's composition, with solid C favoured; the co-reactant by itself, from the clean face, goes on depositing its own metal", "625 to 650 °C": "the cycles deposit an excess of the co-reactant's metal, off the film's composition, with solid Al4C3 favoured; the co-reactant by itself, from the clean face, goes on depositing its own metal"}, "°C": [100, 150, 200, 250, 300, 350, 400], "Sc in a cycle": [0, 0, 0, 0, 0.006, 0, 0.088], "Al in a cycle": [0, 0, 0, 0, 0.018, 0.37, 3.1], "Sc from the precursor alone, with no sink for its carbon": [0, 0, 0, 0, 0.011, 0, 0], "Sc from the precursor alone, if its residues can form solids, and its carbon graphite, with no barrier": [0, 0, 0, 0, 0.03, 0.33, 2.7], "atoms from Al(CH3)3 alone, in one dose after a long exposure of the clean face": [0, 0, 0, 0, 0.019, 0.17, 0.97], "where_the_film_loses_almost_only_Al,_which_can't_last": "50 to 75 °C", "C left in broken ligands by its first dose": [4.9, 8.2, 8.2, 7.9, 8.9, 12, 14], "at_350_°C_where_the_cycles_give_no_growth": {"left_on_each_nm2": {"Al*": 14, "C2*": 5.7, "cyclo[CCCHCHCH]*": 0.5, "Al(CH3)*": 0.46}}}, "RPBE": {"outcomes": {"50 to 75 °C": "no growth of Al3Sc", "100 to 275 °C": "no growth of Al3Sc, with solid C favoured", "300 °C": "no growth of Al3Sc", "325 °C": "no growth of Al3Sc; the co-reactant by itself, from the clean face, goes on depositing its own metal", "350 to 650 °C": "the cycles deposit an excess of the co-reactant's metal; the co-reactant by itself, from the clean face, goes on depositing its own metal"}, "°C": [100, 150, 200, 250, 300, 350, 400], "Sc in a cycle": [0, 0, 0, 0, 0, 0, 0], "Al in a cycle": [0, -0.028, 0, 0, 0.35, 1.1, 1.9], "Sc from the precursor alone, with no sink for its carbon": [0, 0, 0, 0, 0, 0, 0], "Sc from the precursor alone, if its residues can form solids, and its carbon graphite, with no barrier": [0, 0, 0, 0, 0, 0, 0.0052], "atoms from Al(CH3)3 alone, in one dose after a long exposure of the clean face": [0, -0.018, 0, -0.034, 0.021, 0.9, 1.9], "where_the_film_loses_almost_only_Al,_which_can't_last": "125 to 175 °C", "C left in broken ligands by its first dose": [0, 0, 0, 0, 0, 0.006, 0.011], "at_325_°C_where_the_cycles_give_no_growth": {"left_on_each_nm2": {"Al*": 14, "C*": 0.86}, "most_limiting_step": "Sc(cyclo[CCHCHCHCH])* → Sc* + cyclo[CCHCHCHCH]*, in the dose and purge of ScCp2Cl. Its barrier on the bare face is 1.96 eV. Made ten times faster both ways, it raises the growth a few cycles later from 4.1e-05 to 0.00034, the most of 1 tried that pile up no residue. Over the last 20 of 200 more cycles the mean growth is 0.00016 with that haste, and 7.4e-05 without. It makes a bare adatom, which real growth may not need."}}, "rev-vdW-DF2, if every adsorbate crowds every other": {"50 to 75 °C": "no growth of Al3Sc, with solid ScH2 favoured", "100 to 400 °C": "no growth of Al3Sc, with solid C favoured", "425 to 575 °C": "growth, with solid C favoured; the co-reactant by itself, from the clean face, goes on depositing its own metal", "600 °C": "growth; the co-reactant by itself, from the clean face, goes on depositing its own metal", "625 to 650 °C": "growth, off the film's composition; the co-reactant by itself, from the clean face, goes on depositing its own metal"}, "rev-vdW-DF2, if a metal atom can join or leave the film with one halogen, as at a kink": {"50 °C": "no growth of Al3Sc, with solid ScH2 favoured", "75 to 300 °C": "no growth of Al3Sc, with solid C favoured", "325 to 350 °C": "self-limited growth, with solid C favoured", "375 °C": "growth, with solid C favoured; the deposit rises steeply with a longer dose of Al(CH3)3, to several layers", "400 °C": "growth, with solid C favoured; the co-reactant by itself, from the clean face, goes on depositing its own metal", "425 to 475 °C": "growth, off the film's composition, with solid C favoured; the co-reactant by itself, from the clean face, goes on depositing its own metal", "500 to 550 °C": "growth, with solid C favoured; the co-reactant by itself, from the clean face, goes on depositing its own metal", "575 to 650 °C": "the cycles deposit an excess of the co-reactant's metal, off the film's composition, with solid C favoured; the co-reactant by itself, from the clean face, goes on depositing its own metal"}}, "one_simulated_cycle": {"about": "Cycle 51 of rev-vdW-DF2's simulation at 375 °C, on each nm². Only the largest amounts are given.", "doses": [{"dose": "ScCp2Cl", "gases_given_off_less_taken_up": {"H2(g)": 1.7, "ScCp2Cl(g)": -0.48, "AlCl(g)": 0.31, "AlCp(g)": 0.12, "ScCl3(g)": 0.057, "C2H2(g)": 0.048}, "left_after_its_purge": {"Al*": 14, "C2*": 6.0, "C*": 0.37, "Sc(cyclo[CCHCHCHCH])*": 0.19, "cyclo[CCCHCHCH]*": 0.17}, "change_in_solids": {"Al(s)": -1.1, "Al3Sc(s)": 0.28}}, {"dose": "Al(CH3)3", "gases_given_off_less_taken_up": {"CH3(g)": 6.5, "Al(CH3)3(g)": -3.8, "AlH(CH3)2(g)": 0.2, "C2H2(g)": 0.02}, "left_after_its_purge": {"Al*": 13, "C2*": 6.2, "Al(CH3)*": 4.6, "C*": 0.17, "Sc(cyclo[CCHCHCHCH])*": 0.17, "cyclo[CCCHCHCH]*": 0.17}, "change_in_solids": {"Al3Sc(s)": 0.029, "Al(s)": -0.023}}, {"dose": "H2", "gases_given_off_less_taken_up": {"Al(CH3)3(g)": 0.98, "AlCp(g)": 0.76, "H2(g)": -0.61, "CpH(g)": 0.27, "C2H4(g)": 0.24, "C2H2(g)": 0.048, "AlH(CH3)2(g)": 0.018}, "left_after_its_purge": {"Al*": 14, "C2*": 3.5, "C*": 2.2, "cyclo[CCCHCHCH]*": 0.16, "Sc(cyclo[CCHCHCHCH])*": 0.059}, "change_in_solids": {"Al(s)": 1.3, "Al3Sc(s)": 0.12}}]}, "simulated_window_up_to_400_°C": {"rev-vdW-DF2": "none", "r²SCAN+rVV10": "none", "optB88-vdW": "none", "RPBE": "none", "agreement": "No functional has one.", "rev-vdW-DF2, if every adsorbate crowds every other": "none", "rev-vdW-DF2, if a metal atom can join or leave the film with one halogen, as at a kink": "none", "self-limited growth, without the window's other conditions": {"rev-vdW-DF2": "350 to 375 °C", "r²SCAN+rVV10": "none", "optB88-vdW": "none", "RPBE": "none"}}}